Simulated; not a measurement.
{"formula": "NaCa6TiSi4O16(O2)", "space_group": "P-1", "property": "magnetic ground state among collinear orders", "method": {"name": "r²SCAN", "program": "dft", "known_error": "On insulators without a U in our tests, it told rightly whether a magnet has a net moment or is an antiferromagnet in 124 of 135, missed measured ordered moments by 0.4 μB on average, and gave an order to 9 of 22 that really have none. Its competing phases and elements may have used any of our builds. Put on one zero, their energies agreed within 0.13 meV per atom in nine of ten, but about one magnetic run in fifty ended in another state."}, "notes": ["The moments are spins alone, and a site's is that within a sphere whose radius is about 0.4 of its atom's shortest bond.", "A label such as O7 counts that element's sites, in the structure's order.", "Where the moments lie on non-metals, the gap in r²SCAN can be far narrower than a hybrid functional's."], "caution": "Some of these results are doubtful; see the notes after them.", "structure": {"cell": {"a": 5.632, "b": 7.508, "c": 9.705, "alpha": 78.24, "beta": 79.47, "gamma": 89.27}, "sites": [["Na", "1a", 0, 0, 0], ["Ca", "2i", 0.1926, 0.9069, 0.3718], ["Ca", "2i", 0.2098, 0.4089, 0.3569], ["Ca", "2i", 0.488, 0.6956, 0.0305], ["Ti", "1c", 0, 0.5, 0], ["Si", "2i", 0.2431, 0.2721, 0.7298], ["Si", "2i", 0.262, 0.8484, 0.7184], ["O", "2i", 0.0791, 0.8254, 0.6118], ["O", "2i", 0.0901, 0.3616, 0.6102], ["O", "2i", 0.1416, 0.3155, 0.888], ["O", "2i", 0.1742, 0.0489, 0.7606], ["O", "2i", 0.2124, 0.7045, 0.872], ["O", "2i", 0.246, 0.4515, 0.11], ["O", "2i", 0.3987, 0.9962, 0.0493], ["O", "2i", 0.4561, 0.1458, 0.3502], ["O", "2i", 0.4673, 0.6919, 0.2998]], "relaxed_in": "r²SCAN", "starting_structure": "a calculated one from the Alexandria database"}, "values": {"magnetic_order": "ferromagnetic", "kind_of_order_is_decided_in_this_method": false, "net_moment_μB_per_formula_unit": 1.0, "magnetisation_T": 0.03, "site_moments_μB": {"O7": 0.31}}, "ground_state": {"method": "r²SCAN", "program": "dft", "energy_above_hull_meV_per_atom": 42}, "notes_on_the_results": {"notes": ["The lowest orders that were compared lie within 1 meV per magnetic atom of each other, so in this method the crystal would order only below about 10 K, if at all, unless other pairs of spins couple more strongly.", "The magnetic order is undecided, since the lowest states are too close to rank with confidence. One of them has opposed spins and no net moment, and the values are for another.", "This is the lowest state found from nine collinear starts. With the full k-points, and relaxed only where that promised a gain, the best other state, in which the share of O7–O7 pairs that are opposed is all at 4.76 Å, all at 7.51 Å and none at 9.04 Å, lies within 0.1 meV per magnetic atom of it. The atoms that count as magnetic here are 1/9 of the O."]}}